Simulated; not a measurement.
{"formula": "Sc6InS4", "space_group": "Cmcm", "property": "electric field gradients and quadrupole couplings", "method": {"name": "r²SCAN", "program": "dft", "known_error": "In our tests on 74 crystals, 83 quadrupole couplings of various elements lay typically 10% from the measured ones, and within 25% four times in five, though small ones can be far off."}, "notes": ["The gradients are for atoms at rest. Vzz is the tensor's principal value of largest size. A coupling is the size of eQVzz/h, for the isotope's tabulated quadrupole moment Q (Stone, IAEA, INDC(NDS)-0833, 2021). A site's number counts its element's sites in the structure's order.", "Spin–orbit coupling is left out, which can move the gradients at and beside In. In our tests it moved some heavy elements' by next to nothing, and Bi's in Bi₂Se₃ by over half."], "caution": "Some of these results are doubtful; see the notes after them.", "structure": {"cell": {"a": 3.685, "b": 12.318, "c": 18.866}, "sites": [["Sc", "4a", 0, 0, 0], ["Sc", "4c", 0, 0.1438, 0.25], ["Sc", "8f", 0, 0.2731, 0.5849], ["Sc", "8f", 0, 0.4599, 0.1586], ["In", "4c", 0, 0.8305, 0.25], ["S", "8f", 0, 0.0915, 0.1214], ["S", "8f", 0, 0.3617, 0.0403]], "relaxed_in": "r²SCAN", "starting_structure": "a guess, made by putting other elements into another crystal's structure, and relaxing or resizing it with learned potentials"}, "values": {"sites": {"Sc1": {"Vzz_1e21_V_per_m2": -1.79, "asymmetry": 0.04, "isotope": "45Sc", "quadrupole_coupling_size_MHz": 9.54, "highest_NQR_line_MHz": 2.04}, "Sc2": {"Vzz_1e21_V_per_m2": 1.86, "asymmetry": 0.51, "isotope": "45Sc", "quadrupole_coupling_size_MHz": 9.87, "highest_NQR_line_MHz": 2.06}, "Sc3": {"Vzz_1e21_V_per_m2": -0.44, "asymmetry": 0.92, "isotope": "45Sc", "quadrupole_coupling_size_MHz": 2.33, "highest_NQR_line_MHz": 0.453}, "Sc4": {"Vzz_1e21_V_per_m2": -1.32, "asymmetry": 0.17, "isotope": "45Sc", "quadrupole_coupling_size_MHz": 7.03, "highest_NQR_line_MHz": 1.5}, "In": {"Vzz_1e21_V_per_m2": 8.14, "asymmetry": 0.09, "Vzz_axis": "along a", "isotope": "115In", "quadrupole_coupling_size_MHz": 152, "highest_NQR_line_MHz": 25.3}, "S1": {"Vzz_1e21_V_per_m2": -0.95, "asymmetry": 0.46, "isotope": "33S", "quadrupole_coupling_size_MHz": 1.6, "highest_NQR_line_MHz": 0.827}, "S2": {"Vzz_1e21_V_per_m2": -0.9, "asymmetry": 0.15, "isotope": "33S", "quadrupole_coupling_size_MHz": 1.51, "highest_NQR_line_MHz": 0.755}}}, "ground_state": {"method": "r²SCAN", "program": "dft", "energy_above_hull_meV_per_atom": 0, "magnetic_order": "none"}, "notes_on_the_results": {"notes": ["By Löwdin's projections, In's p orbital along the axis of Vzz holds 0.83 electrons, and the two across it 1.05 each on average. These counts move charge from anions to cations, so they compare only between sites with like neighbours, and to about 0.03 electron. In our tests such counts followed large changes of a gradient, but not always those of about 10%.", "At Sc1, Sc2, Sc3, Sc4, S1 and S2, a coarser mesh of k-points may change the gradient by up to a quarter, or by 0.04 × 10²¹ V/m² where it is small.", "Where the asymmetry is near 1, Vzz's sign and axis say little."]}, "run_times": {"this_property": ["r²SCAN single point with electric field gradients, 2 runs (22 atoms): 21 s (216 k-points) and 37 s (432 k-points) on 16 vCPUs (AMD EPYC).", "r²SCAN single point (22 atoms, 216 k-points): 31 s on 16 vCPUs (AMD EPYC).", "Together these used 24 vCPU-minutes."]}}